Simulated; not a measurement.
{"formula": "LaFe4Sb12", "space_group": "Im-3", "property": "electron–phonon coupling and superconductivity", "method": {"name": "An attempt at harmonic phonons and their coupling to the electrons by linear response in r²SCAN, without spin–orbit coupling, and then at the isotropic Eliashberg equations, with an assumed μ* of 0.13, the conventional value (arXiv:cond-mat/9604124), which we take at the phonons' root mean square energy", "program": "dft", "known_error": "In our tests on 39 superconductors it gave 0.3 to 5.5 times the measured transition temperature, and typically 1.3 times, on 20 its λ was typically 1.5 times the value inferred from experiment, and a few metals that hardly superconduct, or don't, got transitions of up to 12 K."}, "notes": ["Spin fluctuations are left out, and if they are strong here they would lower the transition, or remove it.", "The remaining notes are on the crystal's structure and ground state.", "r²SCAN puts the magnetic metals Cr, Fe and Co too low in energy beside many of their compounds, so one that has been made can seem unstable, most of all where that element is among its competing phases.", "r²SCAN can give a metal moments that are too large, or that the real one lacks, and can choose the wrong order."], "structure": {"cell": {"a": 9.173}, "sites": [["La", "2a", 0, 0, 0], ["Fe", "8c", 0.25, 0.25, 0.25], ["Sb", "24g", 0, 0.1614, 0.3364]], "relaxed_in": "r²SCAN", "starting_structure": "a calculated one from the Materials Project"}, "values": {"electron_phonon_coupling_lambda": null, "superconducting_temperature_K": null}, "measured": ["The measured Sommerfeld coefficient is 122 mJ/K² per mole of formula units, at low temperatures, by thermal-relaxation calorimetry, on a polycrystal (Matsuhira et al., Journal of the Physical Society of Japan, 2009).", "A measured coefficient includes the enhancement of the electrons' mass by phonons and by spin fluctuations."], "ground_state": {"method": "r²SCAN", "program": "dft", "energy_above_hull_meV_per_atom": 46, "magnetic_order": "antiferromagnetic"}, "notes_on_the_results": {"notes": ["No value is given. The ground state has moments, which a run in PBEsol didn't keep, and this calculation is of the crystal without them.", "It is a semimetal or a poor metal, with a plasma energy of 1.3 eV in r²SCAN, whose few carriers depend too much on the functional and the mesh. The run for the linear response has 3.7 times as many states at the Fermi level as the ground state's, so its coupling could be that of another state. Relaxed again, its volume is 1.4% smaller. The run's numbers follow all the same. They may be far off.", "The DFT code relaxed the crystal again in r²SCAN, where its volume is 1.4% smaller. Linear response gave its harmonic phonons and their coupling to the electrons, on a mesh that stands for a supercell 16 Å wide. The electrons' smearing of 0.4 eV, with which the phonons were calculated, can hide a weak charge-density wave. For the sums over the Fermi surface, the phonons and their coupling were interpolated onto a much denser mesh.", "Coupling: λ = 0.50, with 0.87 states per eV per atom at r²SCAN's Fermi level. The phonons that couple have a logarithmic mean of 17.4 meV and a root mean square of 20.7 meV, so λ⟨ω²⟩ = 213 meV². That product goes inversely as the mass of the atoms that move, so it weighs light atoms most, and compares the strength of scattering only between crystals of like masses. The highest phonon is 33.1 meV.", "Phonons under 17.8 meV give half of λ. By wavevector, the 42% of the zone that couples most strongly gives half. The three lowest of the 51 branches give 7%. By the atoms that move, La gives 0.04, Fe gives 0.12 and Sb gives 0.34.", "Transition: the isotropic Eliashberg equations give 1.2 K with an assumed repulsion of μ* = 0.13 at the phonons' root mean square energy, 2.2 K with 0.10 and 0.63 K with 0.16. McMillan's formula gives 1.4 K, and Allen and Dynes's 1.5 K.", "The anisotropic equations, which let the gap vary over the Fermi surface as it can in a clean crystal, and follow the density of states away from the Fermi level, give 1.3 K. At a quarter of that temperature, the middle 90% of the states at the Fermi level have gaps of 0.12 to 0.24 meV, a spread of 65% of their mean.", "The coupling makes the electrons 1 + λ = 1.50 times as heavy, and with that their heat capacity over the temperature is γ = 52.27 mJ/(mol K²) per formula unit. The bands alone give a plasma energy of E = 1.3 eV and a Fermi speed of v = 0.12 × 10⁶ m/s, in the mean over directions. Without defects, the London penetration depth is then ħc√(1 + λ)/E = 193 nm. Mitrović's fit gives a superconducting gap of Δ = 0.19 meV for the isotropic transition, and so a coherence length of ħv/(πΔ(1 + λ)) = 91.6 nm.", "With an eighth of the points on the mesh for the Fermi surface, λ comes out 7% lower, and the transition 0.4 K lower. The density of states on the mesh for the Fermi surface is 12% above the converged one, so λ is probably about as much too high. The figure that is given for the states at the Fermi level is the converged one, and not the mesh's. The phonons' own mesh wasn't refined."]}, "run_times": {"this_property": ["r²SCAN single point, 2 runs (17 atoms): 11 s (3×3×3 k-mesh) and 32 s (256 k-points) on 4 vCPUs (AMD EPYC).", "r²SCAN relaxation (17 atoms, 5×5×5 k-mesh, 4 steps): 9 s on 16 vCPUs (AMD EPYC).", "r²SCAN DFPT electron–phonon coupling with its ground state, Boltzmann resistivity and Eliashberg equations (17 atoms, 4×4×4 k-mesh, 2×2×2 q-mesh, 12×12×12 fine k- and q-mesh): 17 min on 60 vCPUs (Intel Xeon).", "Together these used 17 vCPU-hours."]}}